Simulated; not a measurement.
{"formula": "ZnIn2Te4", "space_group": "I-4", "property": "the gap and the moments in a hybrid functional", "method": {"name": "a hybrid functional, starting from the crystal as relaxed in r²SCAN+rVV10", "program": "dft", "settings": {"hybrid": "r2SCAN0"}, "run_in": "r²SCAN0", "as_run": ["The DFT code calculated the crystal as relaxed in r²SCAN+rVV10, with no atom moved, in r²SCAN0, which has 25% exact exchange at every range, with the rest of exchange and correlation from r²SCAN."], "in_general": "Bands and any moments are made self-consistent in the hybrid from the ground state's magnetic order, with atoms held and without spin–orbit coupling. The less a crystal screens, the more exact exchange it needs. In our tests against 125 nonmagnetic solids' measured gaps, HSE06 was mostly nearer where PBE0 gave under 5 eV, which averaged 0.5 too wide. PBE0 was nearer above. Beyond 6.5 eV both fell short. The DFT code gives the levels and the moments, and our own scripts find the band edges among them.", "caveats": ["Spin–orbit coupling, which is left out, may narrow this gap. In our tests on 257 tellurides, pooled over methods from PBE and r²SCAN to hybrids and G₀W₀, it took 0.2 eV off the gap in the median, and up to 0.6."]}, "notes": ["The DFT code calculated the crystal as relaxed in r²SCAN+rVV10, with no atom moved, in r²SCAN0, which has 25% exact exchange at every range, with the rest of exchange and correlation from r²SCAN."], "structure": {"cell": {"a": 6.157, "c": 12.335}, "sites": [["Zn", "2a", 0, 0, 0], ["In", "2b", 0, 0, 0.5], ["In", "2c", 0, 0.5, 0.25], ["Te", "8g", 0.2134, 0.2648, 0.8676]], "relaxed_in": "r²SCAN+rVV10", "starting_structure": "a calculated one from the Materials Project"}, "values": {"band_gap_by_r²SCAN0_in_eV": 2.6}, "notes_on_the_results": {"notes": ["Band gap (r²SCAN0): 2.60 eV, direct, at Γ. Spin–orbit coupling, which is left out, may narrow this gap. In our tests on 257 tellurides, pooled over methods from PBE and r²SCAN to hybrids and G₀W₀, it took 0.2 eV off the gap in the median, and up to 0.6. r²SCAN+rVV10's own gap is 1.37 eV, and direct."]}, "run_times": {"this_calculation": ["r²SCAN0 single point with band energies (7 atoms, 75 k-points, bands at 3 k-points): 42 s on 16 vCPUs (AMD EPYC)."]}}